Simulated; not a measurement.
{"formula": "PdNb3S6", "space_group": "P6_322", "property": "relaxed structure and formation energy", "method": {"name": "r²SCAN", "program": "dft", "known_error": "On compounds other than oxides and halides in our tests, it missed measured formation enthalpies by 0.06 eV per atom and volumes by 1.6% on average. Its competing phases and elements may have used any of our builds. Put on one zero, their energies agreed within 0.13 meV per atom in nine of ten, but about one magnetic run in fifty ended in another state."}, "notes": ["A learned potential took the relaxation's first steps, and DFT finished it. No distortion of lower symmetry was looked for, except any that an order of spins or orbitals brings, so the crystal may be unstable against one.", "The hull is built from a list of measured and predicted phases of these elements, in the same method. Most of those were relaxed by a learned potential and then loosely by DFT, which in a few left the potential's cell as it was.", "In our tests the cohesive energies of 22 transition metals missed by 0.4 eV per atom on average, and a compound carries its elements' errors in proportion.", "The states at the Fermi level are averaged over about 0.1 eV.", "A label such as Nb1 counts that element's sites, in the structure's order.", "The formation energy is relative to fcc Pd (ferromagnetic in r²SCAN, unlike the real metal; the moments lower that metal by about 10 meV per Pd atom), bcc Nb and orthorhombic S₈.", "Our list of phases has no other structure of this formula, so none was compared."], "caution": "Some of these results are doubtful; see the notes after them.", "values": {"formation_energy_eV_per_atom": -1.136, "energy_above_hull_meV_per_atom": 5, "cohesive_energy_eV_per_atom": 5.25, "band_gap_eV": 0.0, "states_at_fermi_level_per_eV_per_atom": 0.71, "unenhanced_sommerfeld_coefficient_mJ_per_K2_per_mol_of_atoms": 1.68, "density_g_per_cm3": 5.28, "volume_Å3_per_atom": 18.17, "magnetic_order": "antiferromagnetic", "kind_of_order_is_decided_in_this_method": false, "net_moment_μB_per_formula_unit": 0.0, "dimensions_of_bonding": 3, "is_polar": false, "nearest_neighbours_Å": {"Nb–S": 2.46, "Pd–S": 2.5}, "neighbours": {"Pd": "6 S at 2.50 Å and 2 Nb at 3.11 Å [PdS₆ octahedron, angles 86 to 94°]", "Nb1": "6 S at 2.47 Å and 6 Nb at 3.37 Å [NbS₆ trigonal prism]", "Nb2": "6 S (3 at 2.46 and 3 at 2.53 Å), 1 Pd at 3.11 Å and 6 Nb at 3.37 Å [NbS₆ trigonal prism]", "S": "3 Nb (1 at 2.46, 1 at 2.47 and 1 at 2.53 Å) and 1 Pd at 2.50 Å"}, "lowest_mixture_of_other_formulas": [{"formula": "Nb3S5", "space_group": "P1", "share_of_atoms": 0.8, "formation_energy_eV_per_atom": -1.31, "structure_is_from": "the Materials Project"}, {"formula": "PdS", "space_group": "P4_2/m", "share_of_atoms": 0.2, "formation_energy_eV_per_atom": -0.467, "structure_is_from": "the Materials Project"}], "energy_above_that_mixture_meV_per_atom": 5}, "structure": {"cell": {"a": 5.83, "c": 12.343}, "sites": [["Pd", "2c", "1/3", "2/3", 0.25], ["Nb", "2a", 0, 0, 0], ["Nb", "4f", "1/3", "2/3", 0.5023], ["S", "12i", 0.0047, 0.3331, 0.6255]], "relaxed_in": "r²SCAN", "before_relaxation": {"source": "a calculated one from the Open Quantum Materials Database", "space_group": "P6_322", "cell": {"a": 5.838, "c": 12.368}, "sites": [["Pd", "2c", "1/3", "2/3", 0.25], ["Nb", "2a", 0, 0, 0], ["Nb", "4f", "1/3", "2/3", 0.5012], ["S", "12i", 0.0072, 0.3338, 0.6262]]}}, "notes_on_the_results": {"notes": ["Through its 6 S, Pd shares faces with 2 Nb, and corners with 12 Nb. Through its 6 S, Nb1 shares edges with 6 Nb, and corners with 6 Pd. Through its 6 S, Nb2 shares a face with 1 Pd, edges with 6 Nb, and corners with 3 Pd.", "The relaxed crystal is itself among the listed phases, one from OQMD.", "The magnetic order is undecided, since the lowest states are too close to rank with confidence. Only some starts reach its moments, and DFT often gives such a metal moments that the real one lacks, so this one's may not be real."]}, "run_times": {"relaxation_and_ground_state": ["The learned potential PET-MAD, first guess at the structure, which DFT may not use (20 atoms): 20 s on 4 vCPUs (Intel Xeon).", "r²SCAN single point, 8 runs: from 12 s (20 atoms, 108 k-points, light settings) to 6.2 min (40 atoms, 72 k-points, spin-polarised, light settings) on 4 vCPUs, summing to 11 min.", "r²SCAN single point, 5 runs (spin-polarised): from 18 s (20 atoms, 144 k-points, light settings) to 1.8 min (40 atoms, 162 k-points) on 16 vCPUs (AMD EPYC), summing to 6.2 min.", "r²SCAN single point (40 atoms, 72 k-points, spin-polarised, light settings): 4 s on one H100 GPU.", "r²SCAN relaxation, 2 runs (20 atoms, 147 k-points, spin-polarised, 5 steps): 36 s each on 16 vCPUs (AMD EPYC).", "r²SCAN single point with band energies (40 atoms, 162 k-points, bands at 73 k-points, spin-polarised): 3.3 min on 16 vCPUs (AMD EPYC).", "Together these used 3.6 vCPU-hours and 4 s of an H100."]}}